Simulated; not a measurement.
{"material": "an amorphous solid of 77.6% SiO₂, 22.4% Na₂O by moles", "nominal_atomic_percent": {"Na": 14.93, "O": 59.2, "Si": 25.87}, "how_its_cells_were_made": "The learned potential PET-MAD-S 1.6 cooled 6 melts of about 100 atoms (starting temperature 3800 to 4200 K) at 83 to 93 K/ps, with its pressure corrected to DFT's, to 45% of their starting temperature, and then to 300 K in a few ps. VASP, in r²SCAN+rVV10 without spin, then relaxed each glass's atoms and volume at 0 K. Springs kept the hot anions from pairing. So fast a quench leaves more disorder than a real glass has, and the composition may really crystallise or unmix.", "cell": "Number 2 of 6. One cell's values scatter about the glass's.", "atoms_in_the_cell": {"Na": 16, "O": 60, "Si": 26}, "structure": {"method": "A learned potential's quench, last relaxed in r²SCAN+rVV10 by our DFT code.", "cubic_cell_side_angstrom": 11.471, "positions_angstrom": {"Na": [[10.82, 10.02, 6.68], [8.55, 8.2, 0.03], [2.64, 6.17, 0.13], [2.77, 3.61, 9.37], [10.33, 2.53, 3.15], [5.01, 3.79, 0.91], [4.78, 3.54, 6.91], [6.58, 2.55, 3.42], [8.1, 11.04, 9.49], [7.48, 11.03, 2.09], [2.53, 11.23, 10.97], [4.15, 10.99, 3.37], [5.89, 1.75, 10.26], [8.13, 5.38, 2.34], [0.05, 7.11, 4.83], [2.6, 1.3, 5.73]], "O": [[0.29, 5.68, 0.16], [9.18, 3.3, 8.2], [6.74, 2.17, 1.07], [5.56, 8.85, 8.78], [0.18, 3.09, 0.38], [5.88, 0.14, 8.52], [4.53, 6.22, 1.68], [11.37, 1.76, 8.59], [6.22, 10.5, 6.35], [7.46, 4.68, 9.75], [10.06, 1.76, 6.25], [1.29, 11.0, 9.13], [2.46, 7.77, 5.44], [5.07, 3.7, 9.22], [9.84, 8.4, 5.33], [10.4, 9.98, 0.88], [4.65, 10.61, 10.54], [6.02, 7.85, 6.45], [2.25, 0.63, 3.6], [1.35, 6.13, 7.09], [5.26, 5.77, 10.84], [8.41, 1.63, 4.16], [7.56, 1.2, 6.74], [7.14, 6.81, 1.0], [1.11, 6.13, 2.89], [5.02, 8.29, 0.18], [9.04, 0.76, 0.94], [2.16, 1.47, 1.04], [9.21, 9.76, 3.1], [1.46, 11.02, 6.49], [2.96, 8.58, 3.01], [3.72, 7.22, 7.71], [4.93, 1.41, 6.24], [6.0, 4.65, 3.23], [9.19, 3.37, 1.17], [2.8, 3.87, 0.23], [10.1, 10.85, 8.67], [0.36, 9.22, 3.1], [10.44, 5.18, 1.96], [9.89, 4.48, 10.48], [11.41, 0.61, 2.08], [1.56, 8.7, 7.77], [1.23, 7.82, 1.1], [2.59, 3.71, 7.06], [8.29, 2.27, 10.4], [7.14, 9.96, 11.23], [1.36, 3.46, 2.57], [1.13, 4.63, 4.95], [7.29, 9.06, 4.5], [5.34, 10.55, 1.66], [4.64, 6.84, 4.22], [1.95, 10.44, 1.49], [3.36, 4.76, 3.5], [11.4, 3.91, 7.08], [3.57, 10.4, 8.11], [5.94, 6.15, 8.36], [9.03, 10.89, 5.49], [4.59, 9.31, 4.82], [10.27, 7.58, 1.86], [11.23, 0.5, 10.87]], "Si": [[10.52, 0.14, 0.79], [2.27, 7.45, 7.04], [1.75, 4.75, 3.46], [10.43, 9.13, 2.27], [10.59, 4.35, 0.5], [1.34, 4.53, 6.58], [1.68, 3.05, 0.99], [3.64, 8.08, 4.37], [1.97, 10.33, 7.79], [11.27, 0.25, 9.25], [4.74, 5.58, 3.18], [8.73, 3.7, 9.69], [8.73, 1.03, 5.59], [4.92, 10.33, 8.97], [5.89, 5.02, 9.53], [8.87, 9.46, 4.7], [1.6, 0.45, 2.21], [0.07, 6.48, 1.57], [1.67, 8.96, 2.13], [10.51, 2.65, 7.53], [6.06, 9.16, 5.52], [8.26, 2.19, 0.59], [6.07, 0.55, 6.88], [5.31, 7.53, 7.86], [5.63, 6.84, 0.59], [5.63, 9.85, 0.28]]}}, "density": {"method": "The volume that VASP's r²SCAN+rVV10 gave after the learned potential's quench.", "known_error": "It was 4% from the measured density (root mean square) in 45 oxide glasses and dense films.", "g_per_cm3": 2.26}, "thermal_conductivity": {"method": "Calculated by the harmonic theory of Allen and Feldman, in r²SCAN+rVV10 without spin, by our plane-wave PAW DFT code. That relaxed the cell's atoms again at its volume, to 0.003 eV/Å, and found its force constants by perturbation theory, at 500 eV and Γ. They were interpolated to 4×4×4 wavevectors, with the long-ranged forces of the Born charges. A mode's diffusivity sums its couplings to the others by the heat flux, and we gave that sum's delta function a Gaussian's standard deviation of 1.3 meV, which is four spacings of the lower half of the modes. The modes have Bose–Einstein statistics, and the structure is frozen at every temperature. Anharmonicity, the long free paths of sound waves, any electrons' heat and a film's interfaces are left out.", "known_error": "It usually reads low, and it failed its check on films. For about 55 bulk oxide glasses at room temperature, it gave a median 0.8 of the measured value, and 0.65 to 1.1 for eight in ten. About a quarter of those were measured as diffusivities, which we multiplied by our own heat capacities. For 19 oxide and nitride films the median was 0.8 too, but that range was 0.5 to 1.6, and it predicted the changes between one laboratory's films no better than assuming none. In–Zn and In–Ga–Zn oxides read 0.45 to 0.75, and no oxide of Hf or Zr could be checked. Other temperatures are nearly unchecked, and the cold values can be much lower still, as Si₃N₄'s was at 100 K.", "at_300_k_w_per_m_k": 0.77, "along_x_y_and_z_at_300_k_w_per_m_k": [0.745, 0.841, 0.723], "by_temperature_w_per_m_k": {"100 K": 0.421, "150 K": 0.561, "200 K": 0.654, "250 K": 0.721, "300 K": 0.77, "400 K": 0.837, "500 K": 0.879, "600 K": 0.907}}, "dielectric_response": {"method": "Perturbation theory in r²SCAN+rVV10 by our DFT code, on a shifted 2×2×2 mesh, with the ions' part from the harmonic modes at Γ. One soft mode can dominate that part in a cell.", "known_error": "These weren't themselves checked against measurements. In 356 oxide cells both constants were a median 2% above those of a method in VASP, whose static constant erred by about 25% against measured oxides. That one was 1.6 to 1.8 times too high for five of nine films with much La or Zr, and only 0.4 to 0.6 of the four highest measured constants, those of Nb₂O₅, SrTa₂O₆, LaLuO₃ and a bismuth borate.", "electronic_dielectric_constant": 2.16, "static_dielectric_constant": 5.73, "mean_born_charges_e": {"Na": 1.06, "O": -1.6, "Si": 3.03}}, "run_times": ["r²SCAN+rVV10 relaxation, perturbation theory with a field and Allen–Feldman sums in our DFT code (102 atoms): 477 s on 16 vCPUs (AMD EPYC)."]}